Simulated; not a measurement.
{"formula": "Na5YMo4O16", "space_group": "I4_1/a", "property": "relaxed structure and formation energy", "method": {"name": "r²SCAN", "program": "dft", "known_error": "On oxides and halides in our tests, it missed measured formation enthalpies by 0.07 eV per atom and volumes by 1% on average. Its competing phases and elements may have used any of our builds. Put on one zero, their energies agreed within 0.13 meV per atom in nine of ten, but about one magnetic run in fifty ended in another state."}, "notes": ["A learned potential took the relaxation's first steps, and DFT finished it. No distortion of lower symmetry was looked for, except any that an order of spins or orbitals brings, so the crystal may be unstable against one.", "The hull is built from a list of measured and predicted phases of these elements, in the same method. Most of those were relaxed by a learned potential and then loosely by DFT, which in a few left the potential's cell as it was.", "In our tests the cohesive energies of 22 transition metals missed by 0.4 eV per atom on average, and a compound carries its elements' errors in proportion.", "A label such as Na1 counts that element's sites, in the structure's order.", "The formation energy is relative to bcc Na, hcp Y (ferromagnetic in r²SCAN, unlike the real metal; the moments lower that metal by about 40 meV per Y atom), bcc Mo and O₂ molecules.", "Our list of phases has no other structure of this formula, so none was compared.", "In a wide-gap oxide of Ti, V, Nb, Ta, Mo or W, the gap in r²SCAN is typically 0 to 15% below the measured edge of absorption, by our tests."], "values": {"formation_energy_eV_per_atom": -2.419, "energy_above_hull_meV_per_atom": 0, "cohesive_energy_eV_per_atom": 5.4, "band_gap_eV": 4.29, "gap_is_direct": true, "least_direct_gap_eV": 4.29, "density_g_per_cm3": 3.82, "volume_Å3_per_atom": 14.11, "magnetic_order": "none", "dimensions_of_bonding": 3, "is_polar": false, "nearest_neighbours_Å": {"Mo–O": 1.74, "Na–O": 2.3, "Y–O": 2.36}, "neighbours": {"Na1": "4 O at 2.42 Å [NaO₄ tetrahedron, angles 91 to 120°]", "Na2": "6 O at 2.30 to 2.50 Å", "Y": "8 O (4 at 2.36 and 4 at 2.37 Å) [YO₈ triangular dodecahedron]", "Mo": "4 O at 1.74 to 1.80 Å [MoO₄ tetrahedron, angles 106 to 114°]", "O1": "1 Mo at 1.77 Å and 3 Na (1 at 2.39, 1 at 2.42 and 1 at 2.50 Å)", "O2 and O3": "1 Mo at 1.78 to 1.80 Å, 1 Y at 2.36 to 2.37 Å and 1 Na at 2.33 to 2.40 Å", "O4": "1 Mo at 1.74 Å and 2 Na at 2.30 and 2.43 Å"}, "shortest_distances_of_other_pairs_Å": {"Na–Mo": 3.5, "Na–Na": 3.59, "Na–Y": 3.66, "Y–Mo": 3.78, "Mo–Mo": 3.95}, "lowest_mixture_of_other_formulas": [{"formula": "Na2MoO4", "space_group": "Fd-3m", "share_of_atoms": 0.538, "formation_energy_eV_per_atom": -2.239, "structure_is_from": "the Materials Project"}, {"formula": "NaYMo2O8", "space_group": "I-4", "share_of_atoms": 0.462, "formation_energy_eV_per_atom": -2.624, "structure_is_from": "the Materials Project"}], "energy_above_that_mixture_meV_per_atom": -2}, "measured": ["Measured at 293 K: a = 11.374 Å and c = 11.440 Å (Stedman et al., Journal of Materials Chemistry 4, 707, 1994; COD 7228628). The relaxed volume is 0.8% smaller. In the measured cell, the relaxed fractional coordinates put every atom within 0.06 Å of its measured place.", "Measured: volume 14.23 Å³/atom (293 K, diffraction)."], "structure": {"origin_choice": 2, "cell": {"a": 11.382, "c": 11.332}, "sites": [["Na", "4a", 0, 0.25, 0.125], ["Na", "16f", 0.1207, 0.0458, 0.8435], ["Y", "4b", 0, 0.25, 0.625], ["Mo", "16f", 0.0935, 0.0681, 0.3626], ["O", "16f", 0.0303, 0.398, 0.275], ["O", "16f", 0.0611, 0.3628, 0.7892], ["O", "16f", 0.0827, 0.4295, 0.5613], ["O", "16f", 0.1803, 0.4656, 0.9805]], "relaxed_in": "r²SCAN", "before_relaxation": {"source": "a measured one from the Crystallography Open Database", "space_group": "I4_1/a", "origin_choice": 2, "cell": {"a": 11.374, "c": 11.44}, "sites": [["Na", "4a", 0, 0.25, 0.125], ["Na", "16f", 0.1204, 0.0456, 0.844], ["Y", "4b", 0, 0.25, 0.625], ["Mo", "16f", 0.0936, 0.0689, 0.3632], ["O", "16f", 0.0306, 0.3988, 0.2773], ["O", "16f", 0.0619, 0.3611, 0.7882], ["O", "16f", 0.0843, 0.4298, 0.5633], ["O", "16f", 0.176, 0.4652, 0.9791]]}}, "notes_on_the_results": {"notes": ["Through its 4 O, Na1 shares corners with 8 Na (Na–O–Na 99 to 116°) and 4 Mo. Through its 6 O, Na2 shares edges with 2 Na and 1 Y, and corners with 2 Na (Na–O–Na 99 to 116°) and 6 Mo. Through its 8 O, Y shares edges with 4 Na, and corners with 8 Mo. Through its 4 O, Mo shares corners with 7 Na and 2 Y.", "The relaxed crystal is itself among the listed phases, one from the Materials Project, and the Materials Project or the COD lists a sample in its space group.", "No moments survive from a start with parallel spins.", "The band gap is direct, at Γ."]}, "run_times": {"relaxation_and_ground_state": ["The learned potential PET-MAD, first guess at the structure, which DFT may not use (52 atoms): 12 s on 4 vCPUs (AMD EPYC).", "r²SCAN single point, 2 runs (52 atoms): 12 s (4×4×4 k-mesh) and 13 s (16 k-points, spin-polarised) on 16 vCPUs (AMD EPYC).", "r²SCAN relaxation (52 atoms, 16 k-points, 4 steps): 12 s on 16 vCPUs (AMD EPYC).", "r²SCAN single point with band energies, 2 runs (52 atoms, 16 k-points): 9 s (bands at 3 k-points) and 23 s (bands at 33 k-points) on 16 vCPUs (AMD EPYC).", "Together these used 19 vCPU-minutes."]}}